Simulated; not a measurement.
{"formula": "TiW3P4", "space_group": "Pm", "property": "relaxed structure and formation energy", "method": {"name": "r²SCAN", "program": "our DFT code", "known_error": "On compounds other than oxides and halides in our tests, it missed measured formation enthalpies by 0.06 eV per atom and volumes by 1.6% on average. Its competing phases and elements may have used any of our builds. Put on one zero, their energies agreed within 0.13 meV per atom in nine of ten, but about one magnetic run in fifty ended in another state."}, "notes": ["A learned potential took the relaxation's first steps, and DFT finished it. No distortion of lower symmetry was looked for, except any that an order of spins or orbitals brings, so the crystal may be unstable against one.", "The values with spin–orbit coupling rest on a further run, with no atom moved. All the others leave it out. In our tests on six compounds, our DFT code and VASP differed by 0.01 eV per atom on average in the coupling's effect on the formation energy.", "The hull is built from a list of measured and predicted phases of these elements, in the same method. Most of those were relaxed by a learned potential and then loosely by DFT, which in a few left the potential's cell as it was.", "In our tests the cohesive energies of 22 transition metals missed by 0.4 eV per atom on average, and a compound carries its elements' errors in proportion.", "The states at the Fermi level are averaged over about 0.1 eV.", "A label such as W1 counts that element's sites, in the structure's order.", "The formation energy is relative to ω-Ti (lower in r²SCAN than its usual form), bcc W and black P (measured enthalpies usually start from red P or else from white P, which lies higher).", "Our list of phases has no other structure of this formula, so none was compared.", "The relaxed crystal is itself among the listed phases, one from the Materials Project."], "values": {"formation_energy_eV_per_atom": -0.618, "energy_above_hull_meV_per_atom": 34, "cohesive_energy_eV_per_atom": 5.88, "band_gap_eV": 0.0, "states_at_fermi_level_per_eV_per_atom": 0.51, "unenhanced_sommerfeld_coefficient_mJ_per_K2_per_mol_of_atoms": 1.2, "density_g_per_cm3": 10.16, "volume_Å3_per_atom": 14.77, "magnetic_order": "none", "formation_energy_with_spin_orbit_eV_per_atom": -0.6, "band_gap_with_spin_orbit_eV": 0.0, "states_at_fermi_level_with_spin_orbit_per_eV_per_atom": 0.5, "dimensions_of_bonding": 3, "is_polar": true, "nearest_neighbours_Å": {"Ti–P": 2.42, "W–P": 2.42}, "neighbours": {"Ti": "6 P (1 at 2.42, 4 at 2.52 and 1 at 2.62 Å), 4 W (2 at 2.88, 1 at 2.94 and 1 at 3.00 Å) and 2 Ti at 3.29 Å [TiP₆ octahedron, angles 70 to 108°]", "W1": "6 P at 2.43 to 2.60 Å, 4 W (2 at 2.87 and 2 at 3.29 Å) and 2 Ti at 2.94 and 3.00 Å [WP₆ octahedron, angles 68 to 108°]", "W2": "6 P at 2.42 to 2.56 Å and 6 W at 2.87 to 3.29 Å [WP₆ octahedron, angles 69 to 109°]", "W3": "6 P at 2.43 to 2.61 Å, 2 Ti at 2.88 Å and 4 W (1 at 2.96, 1 at 3.00 and 2 at 3.29 Å) [WP₆ octahedron, angles 70 to 109°]", "P1": "5 W (1 at 2.43, 2 at 2.47 and 2 at 2.51 Å) and 1 Ti at 2.62 Å", "P2": "1 Ti at 2.42 Å, 5 W (2 at 2.48, 2 at 2.52 and 1 at 2.60 Å) and 2 P at 2.87 Å", "P3": "4 W (1 at 2.43, 2 at 2.51 and 1 at 2.56 Å), 2 Ti at 2.52 Å and 2 P at 2.87 Å", "P4": "4 W (1 at 2.42, 2 at 2.49 and 1 at 2.61 Å) and 2 Ti at 2.52 Å"}, "lowest_mixture_of_other_formulas": [{"formula": "WP", "space_group": "P-6m2", "share_of_atoms": 0.5, "formation_energy_eV_per_atom": -0.426, "structure_is_by_analogy": true}, {"formula": "TiWP2", "space_group": "Imm2", "share_of_atoms": 0.5, "formation_energy_eV_per_atom": -0.88, "structure_is_from": "the Materials Project"}], "energy_above_that_mixture_meV_per_atom": 34}, "structure": {"cell": {"a": 5.758, "b": 3.292, "c": 6.234, "beta": 90.29}, "sites": [["Ti", "1a", 0, 0, 0], ["W", "1a", 0.4951, 0, 0.1197], ["W", "1b", 0.4817, 0.5, 0.4973], ["W", "1b", 0.9788, 0.5, 0.6206], ["P", "1a", 0.1857, 0, 0.3838], ["P", "1a", 0.6843, 0, 0.7412], ["P", "1b", 0.3017, 0.5, 0.8722], ["P", "1b", 0.7936, 0.5, 0.2373]], "relaxed_in": "r²SCAN", "before_relaxation": {"source": "a calculated one from the Materials Project", "space_group": "Pm", "cell": {"a": 5.752, "b": 3.28, "c": 6.299, "beta": 90.19}, "sites": [["Ti", "1a", 0, 0, 0], ["W", "1a", 0.4984, 0, 0.1198], ["W", "1b", 0.4807, 0.5, 0.4978], ["W", "1b", 0.9797, 0.5, 0.621], ["P", "1a", 0.1802, 0, 0.3785], ["P", "1a", 0.6814, 0, 0.7433], ["P", "1b", 0.3048, 0.5, 0.8717], ["P", "1b", 0.8012, 0.5, 0.2423]]}}, "notes_on_the_results": {"notes": ["Through its 6 P, Ti shares faces with 2 W, edges with 2 Ti and 4 W, and corners with 12 W. Through its 6 P, W1 shares faces with 2 Ti, edges with 6 W, and corners with 4 Ti and 8 W (W–P–W 123 to 138°). Through its 6 P, W2 shares faces with 2 W, edges with 6 W, and corners with 8 Ti and 4 W (W–P–W 124 to 127°). Through its 6 P, W3 shares faces with 2 W, edges with 4 Ti and 2 W, and corners with 12 W (W–P–W 123 to 138°).", "No lower state came from starting with parallel or opposed spins."]}, "run_times": {"relaxation_and_ground_state": ["Our DFT code, r²SCAN single point, 14 runs: from 7 s (8 atoms, 72 k-points, spin-polarised) to 73 s (8 atoms, 252 k-points, spin-polarised, light settings) on 4 vCPUs, summing to 7.2 min.", "Our DFT code, r²SCAN relaxation (8 atoms, 320 k-points, 7 steps): 26 s on 4 vCPUs (Intel Xeon 6975P-C).", "Our DFT code, r²SCAN relaxation (8 atoms, 720 k-points, 4 steps): 4 s on one H100 GPU.", "Our DFT code, r²SCAN single point with band energies (8 atoms, 400 k-points, bands at 497 k-points): 31 s on 4 vCPUs (Intel Xeon 6975P-C).", "Our DFT code, r²SCAN single point with density of states (8 atoms, 180 k-points, 1,440-point k-mesh for the density of states): 15 s on 4 vCPUs (Intel Xeon 6975P-C).", "Our DFT code, r²SCAN+SOC single point with density of states (8 atoms, 180 k-points, 1,440-point k-mesh for the density of states): 34 s on 16 vCPUs (AMD EPYC).", "Together these used 42 vCPU-minutes and 4 s of an H100."]}}